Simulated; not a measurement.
{"formula": "LaRuGa5", "space_group": "P4/mmm", "property": "optical response and colour of a metal", "method": {"name": "r²SCAN", "program": "dft", "known_error": "In our tests on 21 metals, its reflectance near 633 nm missed the measured one by 4 percentage points in the median, but by 19 to 28 in copper, TiN and AuAl₂, and in an earlier test by 38 in VN."}, "notes": ["The spectrum is that of independent particles, without local fields or spin–orbit coupling. The free electrons' damping isn't calculated, but taken as 0.1 eV. The transitions between bands are smeared by 0.1 eV, and their lifetimes, which would smooth peaks and dips, are left out.", "A reflectance is a flat surface's at normal incidence, and the colour is that of its mirror reflection in daylight. They and ε are means over polarisations. The film is free-standing and has that mean ε, and the sunlight is AM1.5G. The sphere is far smaller than the wavelength, and a value for a range is a mean over photon energy. The dip is the lowest clear local minimum from 390 to 750 nm, and its place is only rough.", "r²SCAN misplaces the f levels of La, so the transitions from or to them are unreliable.", "The lowest plasmon is taken as the first energy at which ε₁ rises through zero with an ε₂ under 2, or under 5 if that zero is sharp. The strongest peak of energy loss can lie far higher. Over 8 eV ε₁ often grazes zero, so the plasmon can be many eV wide, and another zero could have counted. Its energy hasn't been tested against measurement."], "values": {"unscreened_plasma_energy_of_free_electrons_eV": 4.72, "least_unscreened_plasma_energy_over_polarisations_eV": 4.4, "polarisation_of_plasmon_and_onset": "none, as they are those of the mean ε", "lowest_plasmon_eV": 14.28, "interband_onset_eV": null, "reflectance_percent": {"450 nm": 54, "550 nm": 51, "633 nm": 53, "650 nm": 54}, "permittivity_at_633_nm": {"ε1": 0.47, "ε2": 18}, "dip_in_reflectance": {"wavelength_nm": 570, "reflectance_percent": 50}, "interband_ε2": {"0.5 eV": 52, "0.75 eV": 38, "1 eV": 34, "1.25 eV": 25, "1.5 eV": 23, "2 eV": 18, "3 eV": 16, "5 eV": 9.6}, "colour_CIELAB": {"L*": 77, "a*": 0, "b*": -2, "C*": 2}, "sunlight_absorbed_by_an_opaque_piece_percent": 41, "daylight_through_a_10_nm_film_percent": 23, "width_of_hyperbolic_range_eV": 0.0, "absorption_of_a_small_sphere_in_water_um2_per_um3": {"400 to 700 nm": 15, "700 to 1350 nm": 5.5}, "mean_interband_ε2_from_800_to_2500_nm": 33}, "structure": {"cell": {"a": 4.398, "c": 7.064}, "sites": [["La", "1a", 0, 0, 0], ["Ru", "1b", 0, 0, 0.5], ["Ga", "1c", 0.5, 0.5, 0], ["Ga", "4i", 0, 0.5, 0.3155]], "relaxed_in": "r²SCAN", "starting_structure": "a calculated one from the Open Quantum Materials Database"}, "ground_state": {"method": "r²SCAN", "program": "dft", "energy_above_hull_meV_per_atom": 100, "magnetic_order": "none"}, "notes_on_the_results": {"notes": ["The free electrons' plasma energy is 4.72 eV (4.9 across c and 4.4 along c). The mean ε₁ first rises through zero at 1.92 eV, but with an ε₂ of 18 that is too damped to count as a plasmon. The lowest zero that is sharp, or has little loss, is the plasmon at 14.28 eV.", "Up to 8 eV, the mean ε₂ of the transitions between bands has a local peak of 10 at 5.2 eV. It is already over 1 at 0.3 eV, the lowest energy that is looked at, so no onset is given. A clear window, in which it stays under 1 just above the plasmon, is looked for only where the plasmon lies under 5 eV.", "At 633 nm, by axis, ε is −2.5 + 15i across c and 6.4 + 26i along c. Depending on the polarisation, it reflects 52% across c and 55% along c, a contrast of 2 points by the unrounded values.", "Between 0.5 and 5 eV, a small sphere of it in water absorbs with its most prominent peak at 4.16 eV, where its cross-section for each volume is 68 μm² per μm³ and ε is −3.1 + 5.7i for the polarisation that absorbs most. The sphere's plasmon needs ε₁ near −3.5 and a small ε₂.", "From 0.88 eV to 2.06 eV, ε₁ is negative for one polarisation and positive for another, and that is the widest of several such stretches. But to count as hyperbolic it has to be larger in size than ε₂ in both, and no such range is 0.05 eV wide. Within that stretch it comes nearest at 1.84 eV, where ε is −5.2 + 17i across c and 6.7 + 23i along c."]}, "run_times": {"this_property": ["r²SCAN single point with independent-particle optics (7 atoms, 400 k-points, 100-point k-mesh for the optics, 105 bands, k·p interpolation between the k-points): 56 s on 4 vCPUs (AMD EPYC)."]}}